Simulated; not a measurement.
{"formula": "Ag3NSeO3", "space_group": "R3c", "property": "core-level binding energy in X-ray photoemission", "of": {"line": "Ag 3d5/2"}, "method": {"name": "HSE06 without the valence electrons' spin–orbit coupling, with a core electron taken out of one atom in a supercell of 32 atoms, and the valence electrons relaxed (ΔSCF)", "program": "dft", "known_error": "In our tests without moments, this calculation in HSE06 put 15 measured lines of elements past Ti too low by 0.4 to 2.8 eV, so only differences between one element's crystals should be set against measurements."}, "notes": ["The hole leaves the supercell charged. The DFT code adds 0.52 eV for its periodic images, with the electrons' permittivity of 5.1 to 5.2 that it gives in r²SCAN.", "Counted from the valence band's top, an energy tells as much of that top as of the atom's charge, and a spectrum that is counted from the Fermi level would lie higher.", "The energies are the calculation's own, with no measured line to set their scale. In the supercell, the DFT code's search for a lower state of the electrons was off. Satellites, vibrations and surfaces are left out.", "The remaining notes are on the crystal's structure and ground state.", "r²SCAN puts Cu's and Ag's filled d levels too high, so such a compound's gap is typically 0.8 to 1.5 eV too narrow, and can close."], "values": {"binding_energy_from_the_valence_band_top_eV": 364.78, "counted_from": "the valence band's top"}, "structure": {"cell": {"a": 8.462, "c": 11.555}, "sites": [["Ag", "18b", 0.0609, 0.2614, 0], ["N", "6a", 0, 0, 0.068], ["Se", "6a", 0, 0, 0.2174], ["O", "18b", 0.0733, 0.2086, 0.2726]], "relaxed_in": "r²SCAN", "starting_structure": "a measured one from the Crystallography Open Database"}, "ground_state": {"method": "r²SCAN", "program": "dft", "energy_above_hull_meV_per_atom": 327, "magnetic_order": "none"}, "notes_on_the_results": {"notes": ["The same calculation in plain r²SCAN gives 367.59 eV. Part of that difference is the core's own, and alike in all of the element's crystals."]}, "run_times": {"this_property": ["HSE06 single point (16 atoms, 32 k-points): 19 s on 16 vCPUs (AMD EPYC).", "r²SCAN DFPT permittivity and Born charges with their ground state (16 atoms, 175 k-points, 175-point k-mesh for the density and further k-points of its own for the field's response): 2.6 min on 16 vCPUs (Intel Xeon).", "pydefect, image-charge correction: 1 s on 4 vCPUs (Intel Xeon).", "HSE06 ΔSCF core-level binding energy from a ground state and a spin-polarised core-hole run (32 atoms, 16 k-points): 16 min on 16 vCPUs (Intel Xeon).", "r²SCAN single point (16 atoms, 32 k-points): 6 s on 4 vCPUs (AMD EPYC).", "r²SCAN ΔSCF core-level binding energy from a ground state and a spin-polarised core-hole run (32 atoms, 16 k-points): 43 s on 16 vCPUs (AMD EPYC).", "Together these used 5.3 vCPU-hours."]}}